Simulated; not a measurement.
{"material": "amorphous Hf₀.₅Ti₀.₅O₁.₇₁N₀.₁₉ on Ga₂AsSb", "family": "amorphous insulators on silicon, germanium and other cubic channels", "design": {"channel": "Ga2AsSb", "host": "Ti", "guest": "Hf", "share": 0.5, "nitrogen": 0.1}, "what": "one periodic stack of amorphous Hf₀.₅Ti₀.₅O₁.₇₁N₀.₁₉ and Ga₂AsSb(001), with two interfaces", "formula": "Ga48Hf24Ti24As20N10O93Sb20", "method": "A stack is periodic, with two abrupt interfaces on Ga₂AsSb(001), and has no native oxide, interlayer, hydrogen or fixed charge. Both of the channel's faces end in Ga. The insulator has just enough extra anions to take the electrons of the faces' cut bonds. The channel is an unstrained, ordered cell of eight atoms, and not a random alloy. The insulator was melted and quenched between the faces by the learned potential PET-MAD, with every mass set to 25 u, under restraints that keep the channel whole, its back bonds free of anions, the anions apart and the film unpolarised. Then r²SCAN relaxed it for up to about eight steps at one k-point, with the channel's inner planes held, and lined up the two sides by the potentials at their atoms. The insulator's edges are medians over 6 cells of the glass alone, which PET-MAD quenched and r²SCAN relaxed. They are from PBE0 with 1/ε∞ of exact exchange, in one snapshot of PET-MAD's zero-point and 300 K vibrations. The channel's edges are HSE06's at r²SCAN's lattice, with the valence edge raised as spin–orbit coupling raises r²SCAN's. The code is our DFT code, but for the channel's lattice and spin–orbit shift and the glass's ε∞, which are VASP's.", "check_against_measurements": {"summary": "This method failed its check, against internal photoemission from one group on 12 channels and photoemission from seven groups on silicon. Between channels, a change in the insulator's conduction edge over the channel's valence edge was 0.68 eV off (root mean square), where 0.5 was allowed and predicting no change gives 0.70. A change of insulator was 0.69 eV off for electrons, against 0.64, and 0.87 for holes, against 0.92. Without silica, both were about twice as far off as predicting no change. Against internal photoemission, the conduction edges of insulators other than silica lay 0.5 eV too low on silicon, on average, and 0.5 eV too high on germanium. Barriers for holes were 0.7 eV too high on average, and Al₂O₃'s and HfO₂'s on silicon 0.9 to 2.3 eV too high. Nine of the alloy channels weren't compared, SiGe among them. The channel's gap, which the barrier for electrons subtracts, is unchecked, as are the density, the permittivity and the bonds.", "properties": {}}, "caveats": ["The potential feels no long-range field, and it sets where the ions near the interface end up, and so the interface's dipole. Melting eight pairs again in r²SCAN moved their mean barriers by up to 0.7 eV, and the standard errors leave that out.", "A stack has a gap if r²SCAN gives it over 0.3 eV at its one k-point. The others are averaged in, and the mean is unsound if they are the majority.", "By our own rule, a cell is partly crystallised if its cations' strongest Bragg peak is over half a perfect crystal's. Glassy ones have 0.15 to 0.4 of it, and some lie between.", "The hybrid's gaps of these glasses can miss those of real films by about 2 eV either way. Silica's is 9.9 eV against a measured 8.9 (Afanas'ev and Stesmans, 2000)."], "this_stack": {"electron_barrier_ev": 1.345, "hole_barrier_ev": 2.554, "r2scan_gap_at_one_k_point_ev": 1.21}, "mean_of_all_stacks": {"electron_barrier_ev": 1.324, "hole_barrier_ev": 2.575, "percent_with_a_gap": 100.0}, "partly_crystallised": false, "strongest_bragg_peak_of_the_cations": 0.343, "mean_atom_of_the_channel_faces": {"bonds_to_insulator_anions": 2.0, "bonds_to_insulator_cations": 0.188, "bonds_along_the_face": 0.0, "share_with_under_four_bonds": 0.0}, "largest_force_left_ev_angstrom": 0.077, "quench_ps": 14.4, "structure_from_learned_potential": {"lattice_angstrom": [[11.814, 0.0, 0.0], [0.0, 11.814, 0.0], [0.0, 0.0, 30.506]], "sites_fractional": [["Ga", 0.9927, 0.9935, 0.4886], ["Ga", 0.2737, 0.2828, 0.4891], ["Ga", 0.9679, 0.481, 0.4823], ["Ga", 0.2585, 0.7848, 0.4758], ["Ga", 0.481, 0.9681, 0.4867], ["Ga", 0.7538, 0.2859, 0.4805], ["Ga", 0.4946, 0.4703, 0.4888], ["Ga", 0.7506, 0.8028, 0.4806], ["As", 0.1218, 0.3771, 0.4402], ["Sb", 0.3758, 0.1283, 0.4409], ["As", 0.116, 0.8854, 0.4341], ["Sb", 0.3771, 0.6203, 0.4393], ["As", 0.6164, 0.3766, 0.4324], ["Sb", 0.8739, 0.1316, 0.4391], ["As", 0.6169, 0.8896, 0.4306], ["Sb", 0.8608, 0.6365, 0.4379], ["Ga", 0.0124, 0.2503, 0.3892], ["Ga", 0.2417, 0.0067, 0.3884], ["Ga", 0.0057, 0.7483, 0.3881], ["Ga", 0.2404, 0.5015, 0.3895], ["Ga", 0.5059, 0.2448, 0.3872], ["Ga", 0.7431, 0.0081, 0.3868], ["Ga", 0.5078, 0.7454, 0.388], ["Ga", 0.7379, 0.5047, 0.3874], ["As", 0.125, 0.125, 0.3388], ["Sb", 0.375, 0.375, 0.3388], ["As", 0.125, 0.625, 0.3388], ["Sb", 0.375, 0.875, 0.3388], ["As", 0.625, 0.125, 0.3388], ["Sb", 0.875, 0.375, 0.3388], ["As", 0.625, 0.625, 0.3388], ["Sb", 0.875, 0.875, 0.3388], ["Ga", 0.0087, 0.0, 0.2904], ["Ga", 0.2413, 0.25, 0.2904], ["Ga", 0.0087, 0.5, 0.2904], ["Ga", 0.2413, 0.75, 0.2904], ["Ga", 0.5087, 0.0, 0.2904], ["Ga", 0.7413, 0.25, 0.2904], ["Ga", 0.5087, 0.5, 0.2904], ["Ga", 0.7413, 0.75, 0.2904], ["As", 0.125, 0.375, 0.242], ["Sb", 0.375, 0.125, 0.242], ["As", 0.125, 0.875, 0.242], ["Sb", 0.375, 0.625, 0.242], ["As", 0.625, 0.375, 0.242], ["Sb", 0.875, 0.125, 0.242], ["As", 0.625, 0.875, 0.242], ["Sb", 0.875, 0.625, 0.242], ["Ga", 0.0087, 0.25, 0.1936], ["Ga", 0.2413, 0.0, 0.1936], ["Ga", 0.0087, 0.75, 0.1936], ["Ga", 0.2413, 0.5, 0.1936], ["Ga", 0.5087, 0.25, 0.1936], ["Ga", 0.7413, 0.0, 0.1936], ["Ga", 0.5087, 0.75, 0.1936], ["Ga", 0.7413, 0.5, 0.1936], ["As", 0.125, 0.125, 0.1452], ["Sb", 0.375, 0.375, 0.1452], ["As", 0.125, 0.625, 0.1452], ["Sb", 0.375, 0.875, 0.1452], ["As", 0.625, 0.125, 0.1452], ["Sb", 0.875, 0.375, 0.1452], ["As", 0.625, 0.625, 0.1452], ["Sb", 0.875, 0.875, 0.1452], ["Ga", 0.0115, 0.9934, 0.0963], ["Ga", 0.2393, 0.252, 0.096], ["Ga", 0.0066, 0.4996, 0.0954], ["Ga", 0.2452, 0.7472, 0.0948], ["Ga", 0.5132, 0.9941, 0.0964], ["Ga", 0.7395, 0.2549, 0.0963], ["Ga", 0.5135, 0.4951, 0.0955], ["Ga", 0.7463, 0.7481, 0.0955], ["As", 0.1142, 0.3671, 0.0463], ["Sb", 0.3741, 0.1186, 0.0513], ["As", 0.1265, 0.8666, 0.0457], ["Sb", 0.3804, 0.6154, 0.0455], ["As", 0.6294, 0.3776, 0.0426], ["Sb", 0.8753, 0.1251, 0.053], ["As", 0.6285, 0.8672, 0.0452], ["Sb", 0.8809, 0.628, 0.0445], ["Ga", 0.0196, 0.2122, 0.9977], ["Ga", 0.2264, 0.0126, 0.0021], ["Ga", 0.0414, 0.7226, 0.9926], ["Ga", 0.2299, 0.4921, 0.0014], ["Ga", 0.5185, 0.2242, 0.0034], ["Ga", 0.7347, 0.0152, 0.0033], ["Ga", 0.5332, 0.7203, 0.9968], ["Ga", 0.735, 0.5239, 0.9921], ["O", 0.773, 0.3628, 0.8522], ["O", 0.9359, 0.7756, 0.8535], ["O", 0.6233, 0.0417, 0.717], ["Hf", 0.447, 0.0156, 0.7325], ["Hf", 0.3716, 0.699, 0.7301], ["O", 0.3832, 0.3808, 0.5164], ["Hf", 0.7493, 0.1579, 0.8314], ["Hf", 0.7492, 0.0335, 0.6549], ["N", 0.4855, 0.3964, 0.6921], ["Hf", 0.4965, 0.2529, 0.6477], ["O", 0.3449, 0.6625, 0.8111], ["Ti", 0.6194, 0.1573, 0.5711], ["N", 0.1747, 0.4628, 0.6785], ["O", 0.2469, 0.7751, 0.8925], ["Hf", 0.1385, 0.946, 0.7599], ["Ti", 0.3359, 0.8036, 0.5598], ["O", 0.4976, 0.8095, 0.5896], ["N", 0.402, 0.8659, 0.6871], ["Ti", 0.3192, 0.4057, 0.7056], ["O", 0.3091, 0.5345, 0.7427], ["O", 0.2453, 0.2314, 0.5469], ["O", 0.795, 0.0828, 0.772], ["O", 0.5784, 0.7712, 0.8637], ["Hf", 0.3915, 0.8831, 0.9127], ["O", 0.2683, 0.2881, 0.7365], ["O", 0.0408, 0.5681, 0.5225], ["O", 0.4812, 0.7657, 0.9424], ["N", 0.9409, 0.218, 0.9434], ["Hf", 0.9004, 0.9302, 0.5725], ["Ti", 0.2165, 0.587, 0.6351], ["Ti", 0.8954, 0.078, 0.9194], ["O", 0.7439, 0.6177, 0.8847], ["O", 0.6301, 0.7794, 0.5221], ["N", 0.8454, 0.1659, 0.6789], ["Hf", 0.1203, 0.5823, 0.7304], ["Ti", 0.2778, 0.7963, 0.8237], ["O", 0.6221, 0.7789, 0.7002], ["O", 0.2673, 0.0358, 0.7256], ["O", 0.4107, 0.3357, 0.8556], ["O", 0.0793, 0.2753, 0.6084], ["O", 0.7207, 0.3277, 0.7042], ["O", 0.202, 0.0655, 0.6388], ["Ti", 0.0544, 0.4102, 0.6378], ["O", 0.8312, 0.5529, 0.5732], ["Ti", 0.5209, 0.8013, 0.6554], ["Hf", 0.934, 0.7223, 0.7898], ["O", 0.751, 0.0295, 0.5824], ["O", 0.3855, 0.8926, 0.8425], ["O", 0.2717, 0.4787, 0.5929], ["N", 0.3711, 0.8683, 0.506], ["O", 0.8556, 0.3139, 0.5896], ["O", 0.9806, 0.8753, 0.761], ["O", 0.0909, 0.6245, 0.8789], ["Ti", 0.6258, 0.9, 0.5738], ["O", 0.5874, 0.1957, 0.8576], ["O", 0.313, 0.2838, 0.6454], ["O", 0.8982, 0.5681, 0.8263], ["O", 0.6379, 0.6464, 0.6093], ["Hf", 0.8551, 0.3473, 0.913], ["Ti", 0.0791, 0.6661, 0.5626], ["O", 0.6788, 0.2696, 0.5353], ["Hf", 0.2463, 0.8853, 0.6523], ["Ti", 0.5044, 0.2514, 0.8105], ["Hf", 0.5615, 0.5194, 0.6467], ["O", 0.4809, 0.3992, 0.7846], ["O", 0.9247, 0.3974, 0.6661], ["O", 0.476, 0.4095, 0.6056], ["Ti", 0.5582, 0.914, 0.841], ["O", 0.8408, 0.4931, 0.9479], ["Hf", 0.4113, 0.5108, 0.8302], ["N", 0.9822, 0.7506, 0.9379], ["O", 0.2765, 0.8312, 0.7629], ["O", 0.0294, 0.0031, 0.8943], ["O", 0.9791, 0.4474, 0.8877], ["O", 0.1038, 0.1898, 0.7018], ["Hf", 0.0845, 0.1499, 0.8547], ["Ti", 0.7661, 0.4147, 0.5647], ["O", 0.7604, 0.8191, 0.5822], ["O", 0.1659, 0.6187, 0.9715], ["O", 0.5684, 0.0148, 0.5372], ["O", 0.6247, 0.6156, 0.9633], ["O", 0.8622, 0.8971, 0.5055], ["N", 0.0293, 0.035, 0.5476], ["Ti", 0.8132, 0.6841, 0.6043], ["O", 0.6032, 0.5218, 0.5287], ["Hf", 0.9373, 0.8361, 0.6926], ["Hf", 0.0879, 0.2691, 0.76], ["O", 0.0942, 0.3058, 0.8286], ["O", 0.4292, 0.1333, 0.6858], ["Ti", 0.802, 0.2109, 0.7337], ["O", 0.8413, 0.9862, 0.9606], ["Hf", 0.328, 0.2997, 0.9095], ["O", 0.1035, 0.8939, 0.6925], ["O", 0.4735, 0.2026, 0.5832], ["O", 0.6112, 0.9304, 0.6352], ["Ti", 0.701, 0.9544, 0.7572], ["Ti", 0.7993, 0.3005, 0.6473], ["Hf", 0.0636, 0.8345, 0.8882], ["O", 0.5775, 0.5304, 0.8523], ["O", 0.9061, 0.9455, 0.6386], ["O", 0.7061, 0.525, 0.7791], ["O", 0.1954, 0.7439, 0.5312], ["N", 0.656, 0.1851, 0.6306], ["O", 0.6913, 0.4184, 0.6215], ["O", 0.6908, 0.9867, 0.8259], ["O", 0.4458, 0.1324, 0.7837], ["O", 0.7978, 0.9247, 0.7092], ["O", 0.8459, 0.3989, 0.5051], ["Ti", 0.348, 0.3565, 0.5796], ["Ti", 0.6588, 0.672, 0.7409], ["O", 0.144, 0.1318, 0.9853], ["O", 0.2207, 0.1862, 0.8907], ["Ti", 0.5767, 0.6454, 0.8982], ["O", 0.9613, 0.7626, 0.5774], ["O", 0.689, 0.3059, 0.9326], ["O", 0.979, 0.677, 0.7244], ["O", 0.6218, 0.1131, 0.9788], ["O", 0.3024, 0.9282, 0.5927], ["O", 0.518, 0.6471, 0.7611], ["Hf", 0.2408, 0.5961, 0.9093], ["O", 0.6607, 0.5507, 0.7001], ["O", 0.4137, 0.5907, 0.8938], ["O", 0.7675, 0.7589, 0.772], ["O", 0.2431, 0.4842, 0.8554], ["O", 0.9201, 0.2709, 0.7613], ["Hf", 0.6129, 0.4142, 0.7405], ["O", 0.9112, 0.1672, 0.8564], ["O", 0.0813, 0.4406, 0.7653], ["O", 0.1105, 0.102, 0.7918], ["O", 0.5429, 0.9095, 0.7755], ["O", 0.4128, 0.6483, 0.5512], ["O", 0.2225, 0.6882, 0.6937], ["O", 0.5204, 0.9861, 0.8931], ["O", 0.656, 0.2617, 0.7817], ["O", 0.4607, 0.2386, 0.9435], ["O", 0.0991, 0.6417, 0.7941], ["Hf", 0.0756, 0.4867, 0.832], ["Hf", 0.9174, 0.6197, 0.8993], ["Ti", 0.2461, 0.1633, 0.6852], ["O", 0.8536, 0.7128, 0.658], ["Ti", 0.6164, 0.1807, 0.9205], ["O", 0.2281, 0.7401, 0.6139], ["O", 0.299, 0.9573, 0.9541], ["O", 0.7446, 0.1057, 0.8983], ["O", 0.2703, 0.4362, 0.9441], ["Hf", 0.1395, 0.1379, 0.5831], ["N", 0.075, 0.5648, 0.6132], ["Ti", 0.5599, 0.6596, 0.5531], ["O", 0.4487, 0.6478, 0.6678], ["O", 0.1425, 0.8824, 0.8255], ["Ti", 0.7404, 0.5087, 0.8365]]}, "structure_after_r2scan": {"lattice_angstrom": [[11.814, 0.0, 0.0], [0.0, 11.814, 0.0], [0.0, 0.0, 30.506]], "sites_fractional": [["Ga", 0.9936, 0.9878, 0.4896], ["Ga", 0.2736, 0.2794, 0.4888], ["Ga", 0.9703, 0.4789, 0.4818], ["Ga", 0.2625, 0.7839, 0.4751], ["Ga", 0.4835, 0.9651, 0.487], ["Ga", 0.7558, 0.282, 0.4798], ["Ga", 0.4971, 0.4674, 0.4875], ["Ga", 0.7553, 0.7996, 0.4801], ["As", 0.1229, 0.3744, 0.44], ["Sb", 0.3777, 0.1258, 0.4415], ["As", 0.1177, 0.8838, 0.4343], ["Sb", 0.3778, 0.6181, 0.4395], ["As", 0.6189, 0.3737, 0.4318], ["Sb", 0.8761, 0.1278, 0.4399], ["As", 0.6192, 0.887, 0.4307], ["Sb", 0.8631, 0.6339, 0.438], ["Ga", 0.0116, 0.2484, 0.389], ["Ga", 0.2416, 0.0066, 0.3884], ["Ga", 0.0063, 0.7474, 0.3879], ["Ga", 0.2405, 0.5008, 0.3892], ["Ga", 0.5055, 0.2435, 0.3868], ["Ga", 0.7435, 0.0078, 0.3868], ["Ga", 0.5078, 0.744, 0.388], ["Ga", 0.7386, 0.5049, 0.3871], ["As", 0.125, 0.125, 0.3388], ["Sb", 0.375, 0.375, 0.3388], ["As", 0.125, 0.625, 0.3388], ["Sb", 0.375, 0.875, 0.3388], ["As", 0.625, 0.125, 0.3388], ["Sb", 0.875, 0.375, 0.3388], ["As", 0.625, 0.625, 0.3388], ["Sb", 0.875, 0.875, 0.3388], ["Ga", 0.0087, 0.0, 0.2904], ["Ga", 0.2413, 0.25, 0.2904], ["Ga", 0.0087, 0.5, 0.2904], ["Ga", 0.2413, 0.75, 0.2904], ["Ga", 0.5087, 0.0, 0.2904], ["Ga", 0.7413, 0.25, 0.2904], ["Ga", 0.5087, 0.5, 0.2904], ["Ga", 0.7413, 0.75, 0.2904], ["As", 0.125, 0.375, 0.242], ["Sb", 0.375, 0.125, 0.242], ["As", 0.125, 0.875, 0.242], ["Sb", 0.375, 0.625, 0.242], ["As", 0.625, 0.375, 0.242], ["Sb", 0.875, 0.125, 0.242], ["As", 0.625, 0.875, 0.242], ["Sb", 0.875, 0.625, 0.242], ["Ga", 0.0087, 0.25, 0.1936], ["Ga", 0.2413, 0.0, 0.1936], ["Ga", 0.0087, 0.75, 0.1936], ["Ga", 0.2413, 0.5, 0.1936], ["Ga", 0.5087, 0.25, 0.1936], ["Ga", 0.7413, 0.0, 0.1936], ["Ga", 0.5087, 0.75, 0.1936], ["Ga", 0.7413, 0.5, 0.1936], ["As", 0.125, 0.125, 0.1452], ["Sb", 0.375, 0.375, 0.1452], ["As", 0.125, 0.625, 0.1452], ["Sb", 0.375, 0.875, 0.1452], ["As", 0.625, 0.125, 0.1452], ["Sb", 0.875, 0.375, 0.1452], ["As", 0.625, 0.625, 0.1452], ["Sb", 0.875, 0.875, 0.1452], ["Ga", 0.0115, 0.9926, 0.096], ["Ga", 0.2406, 0.2493, 0.0967], ["Ga", 0.0057, 0.5, 0.0963], ["Ga", 0.2462, 0.747, 0.0949], ["Ga", 0.5141, 0.9937, 0.0965], ["Ga", 0.7405, 0.2535, 0.0965], ["Ga", 0.5148, 0.4954, 0.0963], ["Ga", 0.7468, 0.749, 0.095], ["As", 0.1128, 0.3646, 0.0487], ["Sb", 0.3738, 0.1154, 0.051], ["As", 0.1274, 0.8658, 0.0453], ["Sb", 0.3833, 0.6158, 0.0463], ["As", 0.6294, 0.377, 0.0436], ["Sb", 0.8748, 0.1236, 0.0517], ["As", 0.6283, 0.8685, 0.0438], ["Sb", 0.881, 0.6266, 0.0446], ["Ga", 0.0253, 0.2108, 0.9986], ["Ga", 0.2302, 0.0091, 0.0008], ["Ga", 0.0438, 0.7177, 0.9938], ["Ga", 0.2317, 0.4897, 0.0063], ["Ga", 0.5132, 0.2297, 0.0047], ["Ga", 0.7307, 0.0188, 0.0012], ["Ga", 0.5359, 0.7173, 0.9968], ["Ga", 0.738, 0.516, 0.9925], ["O", 0.7769, 0.349, 0.8519], ["O", 0.9438, 0.7602, 0.8543], ["O", 0.6281, 0.0424, 0.7169], ["Hf", 0.4519, 0.0053, 0.733], ["Hf", 0.3802, 0.6865, 0.7248], ["O", 0.3865, 0.3758, 0.5157], ["Hf", 0.7501, 0.1594, 0.8331], ["Hf", 0.7521, 0.0253, 0.6555], ["N", 0.4877, 0.3823, 0.6921], ["Hf", 0.4982, 0.2396, 0.6476], ["O", 0.3339, 0.6299, 0.8188], ["Ti", 0.6233, 0.1504, 0.5706], ["N", 0.1717, 0.4533, 0.6772], ["O", 0.2466, 0.762, 0.8942], ["Hf", 0.1433, 0.9299, 0.7612], ["Ti", 0.3408, 0.7919, 0.5597], ["O", 0.5086, 0.7979, 0.5886], ["N", 0.4079, 0.8508, 0.6885], ["Ti", 0.321, 0.3892, 0.7022], ["O", 0.3134, 0.5266, 0.7371], ["O", 0.2462, 0.2268, 0.547], ["O", 0.8005, 0.0857, 0.773], ["O", 0.5923, 0.7595, 0.8653], ["Hf", 0.3892, 0.8708, 0.9117], ["O", 0.2735, 0.276, 0.7362], ["O", 0.047, 0.5653, 0.5213], ["O", 0.4834, 0.7598, 0.9422], ["N", 0.9484, 0.2116, 0.9437], ["Hf", 0.9044, 0.9228, 0.5741], ["Ti", 0.2147, 0.5744, 0.6337], ["Ti", 0.898, 0.0769, 0.9185], ["O", 0.7506, 0.6036, 0.8852], ["O", 0.6367, 0.7738, 0.5217], ["N", 0.852, 0.1578, 0.6776], ["Hf", 0.1314, 0.571, 0.7318], ["Ti", 0.2795, 0.7714, 0.8238], ["O", 0.6308, 0.7619, 0.6968], ["O", 0.2744, 0.0163, 0.7269], ["O", 0.4134, 0.3201, 0.8576], ["O", 0.0801, 0.2629, 0.611], ["O", 0.7245, 0.3172, 0.7053], ["O", 0.2067, 0.0512, 0.6381], ["Ti", 0.0515, 0.4009, 0.6373], ["O", 0.8367, 0.5459, 0.572], ["Ti", 0.5279, 0.7947, 0.6542], ["Hf", 0.9421, 0.7057, 0.791], ["O", 0.7552, 0.0214, 0.5831], ["O", 0.3937, 0.8627, 0.8409], ["O", 0.277, 0.4676, 0.593], ["N", 0.3746, 0.8651, 0.5073], ["O", 0.8625, 0.3079, 0.5897], ["O", 0.9847, 0.8624, 0.763], ["O", 0.0959, 0.6041, 0.8815], ["Ti", 0.6315, 0.8932, 0.5733], ["O", 0.5865, 0.1896, 0.8601], ["O", 0.3138, 0.2733, 0.6479], ["O", 0.9035, 0.5516, 0.8262], ["O", 0.6441, 0.6336, 0.6084], ["Hf", 0.8514, 0.3364, 0.915], ["Ti", 0.0849, 0.662, 0.562], ["O", 0.6827, 0.2635, 0.5353], ["Hf", 0.2483, 0.8623, 0.6542], ["Ti", 0.5036, 0.2409, 0.812], ["Hf", 0.5673, 0.5091, 0.646], ["O", 0.4802, 0.3906, 0.7865], ["O", 0.9229, 0.3902, 0.6668], ["O", 0.48, 0.3985, 0.6065], ["Ti", 0.5646, 0.9013, 0.8419], ["O", 0.8498, 0.4855, 0.9504], ["Hf", 0.4179, 0.4907, 0.8372], ["N", 0.9852, 0.7399, 0.9384], ["O", 0.276, 0.8036, 0.7631], ["O", 0.0343, 0.9927, 0.8969], ["O", 0.9761, 0.4313, 0.8883], ["O", 0.1099, 0.166, 0.7051], ["Hf", 0.0894, 0.1318, 0.8549], ["Ti", 0.7727, 0.4082, 0.5637], ["O", 0.7638, 0.811, 0.5843], ["O", 0.1686, 0.6155, 0.9747], ["O", 0.5754, 0.0094, 0.5366], ["O", 0.6295, 0.6116, 0.9639], ["O", 0.8651, 0.8924, 0.507], ["N", 0.0344, 0.027, 0.549], ["Ti", 0.8202, 0.6755, 0.6045], ["O", 0.6065, 0.515, 0.528], ["Hf", 0.9393, 0.8253, 0.6951], ["Hf", 0.1005, 0.256, 0.7616], ["O", 0.0924, 0.2893, 0.8299], ["O", 0.4306, 0.1187, 0.6854], ["Ti", 0.8157, 0.2064, 0.7323], ["O", 0.8275, 0.985, 0.9558], ["Hf", 0.3163, 0.3006, 0.91], ["O", 0.1041, 0.8835, 0.6936], ["O", 0.4753, 0.1941, 0.5829], ["O", 0.6119, 0.926, 0.6353], ["Ti", 0.7055, 0.9616, 0.7582], ["Ti", 0.8024, 0.295, 0.6466], ["Hf", 0.0674, 0.8254, 0.8895], ["O", 0.583, 0.5175, 0.8553], ["O", 0.9065, 0.9339, 0.6404], ["O", 0.7014, 0.5127, 0.7806], ["O", 0.1989, 0.7415, 0.5296], ["N", 0.6589, 0.1768, 0.6303], ["O", 0.6975, 0.4105, 0.6208], ["O", 0.6925, 0.9887, 0.8281], ["O", 0.4473, 0.1207, 0.7843], ["O", 0.7993, 0.9174, 0.7118], ["O", 0.8495, 0.3931, 0.5047], ["Ti", 0.3548, 0.348, 0.5775], ["Ti", 0.6614, 0.6612, 0.7411], ["O", 0.1532, 0.1353, 0.9872], ["O", 0.2211, 0.1772, 0.8918], ["Ti", 0.583, 0.635, 0.9004], ["O", 0.9646, 0.7549, 0.5775], ["O", 0.68, 0.3344, 0.9364], ["O", 0.9908, 0.6661, 0.7251], ["O", 0.622, 0.1258, 0.9779], ["O", 0.3209, 0.9074, 0.5986], ["O", 0.5182, 0.6522, 0.7619], ["Hf", 0.2435, 0.5843, 0.9134], ["O", 0.6576, 0.5362, 0.7017], ["O", 0.42, 0.5756, 0.899], ["O", 0.7785, 0.7338, 0.7707], ["O", 0.2459, 0.4517, 0.8656], ["O", 0.9344, 0.2701, 0.758], ["Hf", 0.6121, 0.3998, 0.7418], ["O", 0.9161, 0.1408, 0.8541], ["O", 0.1015, 0.4279, 0.7678], ["O", 0.1208, 0.0871, 0.7925], ["O", 0.5549, 0.9045, 0.7751], ["O", 0.4176, 0.6421, 0.5501], ["O", 0.2246, 0.6828, 0.6897], ["O", 0.5181, 0.972, 0.891], ["O", 0.6519, 0.2539, 0.7837], ["O", 0.4565, 0.2486, 0.9445], ["O", 0.1039, 0.6263, 0.7962], ["Hf", 0.08, 0.4695, 0.8348], ["Hf", 0.9222, 0.6063, 0.9012], ["Ti", 0.2498, 0.1443, 0.6855], ["O", 0.8607, 0.7019, 0.6586], ["Ti", 0.6125, 0.2066, 0.923], ["O", 0.2189, 0.7261, 0.6102], ["O", 0.2968, 0.9496, 0.952], ["O", 0.7558, 0.1491, 0.9024], ["O", 0.268, 0.43, 0.9503], ["Hf", 0.1434, 0.1301, 0.5839], ["N", 0.0748, 0.5515, 0.6108], ["Ti", 0.5664, 0.6532, 0.5524], ["O", 0.4522, 0.6374, 0.6641], ["O", 0.1489, 0.8686, 0.8265], ["Ti", 0.7452, 0.4974, 0.8369]]}, "definitions": "The barrier for holes is the channel's valence edge less the insulator's, and that for electrons is the insulator's conduction edge less the channel's. By our own rule, the glass's valence edge passes over one filled level for every 20 anions, which in oxides usually puts it 0.2 to 0.7 eV under the highest, and with nitrogen can put it further. Its conduction edge passes over up to as many empty levels that are spread over fewer than ten atoms.", "run_times": ["r²SCAN and HSE06 on the channel's crystal in our DFT code (8 atoms): 91 s on 16 vCPUs (AMD EPYC).", "melt, quench and vibrations of the glass with PET-MAD, 6 runs (99 atoms): 1,106 to 1,254 s each on 4 vCPUs (Intel Xeon).", "r²SCAN relaxation of the glass in our DFT code, 6 runs (99 atoms): 275 to 883 s each on 16 vCPUs (AMD EPYC, Intel Xeon).", "levels of the glass in our DFT code, once with HSE06 and twice with dielectric-dependent PBE0, 6 runs (99 atoms): 352 to 771 s each on 16 vCPUs (AMD EPYC).", "melt and quench of the insulator on the channel with PET-MAD, 10 runs (239 atoms): 547 to 1,084 s each on 16 vCPUs (AMD EPYC, Intel Xeon).", "r²SCAN relaxation of the stack in our DFT code, 10 runs (239 atoms): 339 to 561 s each on 16 vCPUs (AMD EPYC, Intel Xeon)."]}